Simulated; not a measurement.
{"formula": "Ti2CS", "space_group": "P6_3/mmc", "property": "formation and cohesive energy", "units": {"formation energy": "eV per atom", "cohesive energy": "eV per atom"}, "notes": ["The measured volume is a single paper's, mostly at room temperature, and other papers' can differ from it by 1 or 2%.", "These energies are for 0 K, without zero-point motion, and without spin–orbit coupling unless their method names it.", "The starting structure is a measured one from the Crystallography Open Database, with 8 atoms in the primitive cell.", "A method without structure_from relaxed the crystal itself. Its time sums all of its runs on this crystal, with any search of magnetic orders. A method with structure_from starts from that ground state, whose runs its time leaves out, and so does one with relaxed_again_from, which then relaxes the crystal by its own method. Runs on elements and free atoms, which many crystals share, are mostly left out too. Machines differ, so like runs' times can differ severalfold. K-points are counted before symmetry."], "calculated": {"the local density approximation": [{"method": "LDA", "program": "our DFT code", "notes": ["Its PAW files were made for PBE, and in tests two programs' LDA formation energies typically differed by 0.01 eV per atom, and by 0.02 in oxides."], "values": {"formation energy": -1.436}, "volume_above_measured_percent": -5.5, "vCPU_hours": 0.069, "longest_run": "Our DFT code, LDA relaxation (8 atoms, 576 k-points, 5 steps): 22 s on 4 vCPUs (Intel Xeon)"}], "GGAs": [{"method": "BLYP", "program": "our DFT code", "values": {"formation energy": -1.209}, "volume_above_measured_percent": 4.6, "vCPU_hours": 0.066, "longest_run": "Our DFT code, BLYP relaxation (8 atoms, 576 k-points, 5 steps): 24 s on 4 vCPUs (Intel Xeon)"}, {"method": "PBE", "program": "our DFT code", "values": {"formation energy": -1.273}, "volume_above_measured_percent": 0.1, "vCPU_hours": 0.071, "longest_run": "Our DFT code, PBE relaxation (8 atoms, 576 k-points, 4 steps): 19 s on 4 vCPUs (Intel Xeon)"}, {"method": "PBEsol", "program": "our DFT code", "values": {"formation energy": -1.384}, "volume_above_measured_percent": -3.2, "vCPU_hours": 0.073, "longest_run": "Our DFT code, PBEsol relaxation (8 atoms, 576 k-points, 5 steps): 24 s on 4 vCPUs (Intel Xeon)"}, {"method": "revPBE", "program": "our DFT code", "values": {"formation energy": -1.201}, "volume_above_measured_percent": 1.7, "vCPU_hours": 0.072, "longest_run": "Our DFT code, revPBE relaxation (8 atoms, 576 k-points, 5 steps): 24 s on 4 vCPUs (Intel Xeon)"}, {"method": "RPBE", "program": "our DFT code", "values": {"formation energy": -1.181}, "volume_above_measured_percent": 2.3, "vCPU_hours": 0.068, "longest_run": "Our DFT code, RPBE relaxation (8 atoms, 576 k-points, 5 steps): 24 s on 4 vCPUs (Intel Xeon)"}], "GGAs with dispersion forces": [{"method": "BEEF-vdW", "program": "VASP 6.6.1", "values": {"formation energy": -1.237}, "volume_above_measured_percent": 0.4}, {"method": "optB86b-vdW", "program": "VASP 6.6.1", "values": {"formation energy": -1.39}, "volume_above_measured_percent": -1.3}, {"method": "optB88-vdW", "program": "VASP 6.6.1", "values": {"formation energy": -1.381}, "volume_above_measured_percent": 0.2}, {"method": "PBE+D3", "program": "our DFT code", "values": {"formation energy": -1.378}, "volume_above_measured_percent": -3.5, "vCPU_hours": 0.073, "longest_run": "Our DFT code, PBE+D3 relaxation (8 atoms, 576 k-points, 5 steps): 22 s on 4 vCPUs (Intel Xeon)"}, {"method": "rev-vdW-DF2", "program": "VASP 6.6.1", "values": {"formation energy": -1.382}, "volume_above_measured_percent": -1.2}, {"method": "revPBE+D3", "program": "our DFT code", "values": {"formation energy": -1.434}, "volume_above_measured_percent": -5.4, "vCPU_hours": 0.082, "longest_run": "Our DFT code, revPBE+D3 relaxation (8 atoms, 576 k-points, 7 steps): 32 s on 4 vCPUs (Intel Xeon)"}, {"method": "rVV10", "program": "VASP 6.6.1", "values": {"formation energy": -1.241}, "volume_above_measured_percent": 2.2}, {"method": "vdW-DF-cx", "program": "VASP 6.6.1", "values": {"formation energy": -1.417}, "volume_above_measured_percent": -2.3}, {"method": "vdW-DF2", "program": "VASP 6.6.1", "values": {"formation energy": -1.192}, "volume_above_measured_percent": 7.0}, {"method": "vdW-DF3-opt2", "program": "VASP 6.6.1", "values": {"formation energy": -1.392}, "volume_above_measured_percent": -1.6}], "meta-GGAs": [{"method": "LAK", "program": "VASP 6.6.1", "values": {"formation energy": -1.298}, "volume_above_measured_percent": 2.0, "notes_on_the_results": {"notes": ["Its formation energy is from ω-Ti (space group P6/mmm, ferrimagnetic in LAK, unlike the real metal; LAK puts this form 16 meV per atom lower than hcp Ti), graphite (space group P6_3/mmc) and orthorhombic S₈ (space group Fddd)."]}}, {"method": "MS2", "program": "VASP 6.6.1", "values": {"formation energy": -1.351}, "volume_above_measured_percent": -0.9}, {"method": "OFR2", "program": "VASP 6.6.1", "notes": ["In our tests this functional took one or more elements, which it isn't run on, to energies that seem too low by over 0.1 eV per atom. A compound could do the same."], "values": {"formation energy": -1.415}, "volume_above_measured_percent": -1.4}, {"method": "revTPSS", "program": "VASP 6.6.1", "notes": ["In our tests this functional took one or more elements, which it isn't run on, to energies that seem too low by over 0.1 eV per atom. A compound could do the same."], "values": {"formation energy": -1.383}, "volume_above_measured_percent": -1.2}, {"method": "r²SCAN", "program": "our DFT code", "values": {"formation energy": -1.427, "cohesive energy": 6.41}, "volume_above_measured_percent": -0.3, "vCPU_hours": 0.13, "longest_run": "Our DFT code, r²SCAN relaxation (8 atoms, 576 k-points, 5 steps): 39 s on 4 vCPUs (Intel Xeon)", "notes_on_the_results": {"notes": ["Its formation energy is from ω-Ti (space group P6/mmm, lower in r²SCAN than its usual form), graphite (space group P6_3/mmc) and orthorhombic S₈ (space group Fddd)."]}}, {"method": "r²SCAN", "program": "VASP 6.6.1", "values": {"formation energy": -1.428, "cohesive energy": 6.4}, "volume_above_measured_percent": -0.3, "notes_on_the_results": {"notes": ["Its formation energy is from ω-Ti (space group P6/mmm, lower in r²SCAN than its usual form), graphite (space group P6_3/mmc) and orthorhombic S₈ (space group Fddd)."]}}, {"method": "r²SCAN+D3", "program": "our DFT code", "values": {"formation energy": -1.471}, "volume_above_measured_percent": -1.9, "vCPU_hours": 0.14, "longest_run": "Our DFT code, r²SCAN+D3 relaxation (8 atoms, 576 k-points, 6 steps): 45 s on 4 vCPUs (Intel Xeon)"}, {"method": "r²SCAN+D4", "program": "our DFT code", "values": {"formation energy": -1.466}, "volume_above_measured_percent": -1.0, "vCPU_hours": 0.12, "longest_run": "Our DFT code, r²SCAN+D4 relaxation (8 atoms, 576 k-points, 6 steps): 44 s on 4 vCPUs (Intel Xeon)"}, {"method": "r²SCAN+rVV10", "program": "our DFT code", "values": {"formation energy": -1.466, "cohesive energy": 6.62}, "volume_above_measured_percent": -0.9, "vCPU_hours": 0.22, "longest_run": "Our DFT code, r²SCAN+rVV10 single point (8 atoms, 484 k-points, spin-polarised, light settings): 30 s on 4 vCPUs (Intel Xeon)", "notes_on_the_results": {"notes": ["Its formation energy is from ω-Ti (space group P6/mmm, lower in r²SCAN+rVV10 than its usual form), graphite (space group P6_3/mmc) and orthorhombic S₈ (space group Fddd)."]}}, {"method": "SCAN", "program": "VASP 6.6.1", "values": {"formation energy": -1.425}, "volume_above_measured_percent": -0.8, "notes_on_the_results": {"notes": ["Its formation energy is from ω-Ti (space group P6/mmm, ferrimagnetic in SCAN, unlike the real metal; SCAN puts this form 27 meV per atom lower than hcp Ti), graphite (space group P6_3/mmc) and orthorhombic S₈ (space group Fddd)."]}}], "hybrid functionals": [{"method": "HSE06", "program": "our DFT code", "values": {"formation energy": -1.395}, "volume_above_measured_percent": -2.3, "vCPU_hours": 1.7, "longest_run": "Our DFT code, HSE06 relaxation (8 atoms, 192 k-points, 7 steps): 2.7 min on 16 vCPUs (Intel Xeon)", "notes_on_the_results": {"notes": ["Its formation energy is from ω-Ti (space group P6/mmm, ferrimagnetic in the lowest state that our search found in HSE06, unlike the real metal; HSE06 puts this form 38 meV per atom lower than hcp Ti), graphite (space group P6_3/mmc) and orthorhombic S₈ (space group Fddd)."]}}, {"method": "HSE06+D3", "program": "our DFT code", "values": {"formation energy": -1.517}, "volume_above_measured_percent": -6.4, "vCPU_hours": 1.6, "longest_run": "Our DFT code, HSE06+D3 relaxation (8 atoms, 192 k-points, 6 steps): 2.5 min on 16 vCPUs (Intel Xeon)", "notes_on_the_results": {"notes": ["Its formation energy is from ω-Ti (space group P6/mmm, ferrimagnetic in the lowest state that our search found in HSE06+D3, unlike the real metal; HSE06+D3 puts this form 37 meV per atom lower than hcp Ti), graphite (space group P6_3/mmc) and orthorhombic S₈ (space group Fddd)."]}}, {"method": "HSEsol", "program": "our DFT code", "values": {"formation energy": -1.482}, "volume_above_measured_percent": -4.4, "vCPU_hours": 1.2, "longest_run": "Our DFT code, HSEsol relaxation (8 atoms, 192 k-points, 6 steps): 91 s on 16 vCPUs (AMD EPYC)", "notes_on_the_results": {"notes": ["Its formation energy is from ω-Ti (space group P6/mmm, ferrimagnetic in the lowest state that our search found in HSEsol, unlike the real metal; HSEsol puts this form 27 meV per atom lower than hcp Ti), graphite (space group P6_3/mmc) and orthorhombic S₈ (space group Fddd)."]}}, {"method": "r²SCAN0", "program": "our DFT code", "values": {"formation energy": -1.437}, "volume_above_measured_percent": -2.3, "vCPU_hours": 1.5, "longest_run": "Our DFT code, r²SCAN0 relaxation (8 atoms, 192 k-points, 5 steps): 2.1 min on 16 vCPUs (AMD EPYC)", "notes_on_the_results": {"notes": ["Its formation energy is from ω-Ti (space group P6/mmm, ferrimagnetic in the lowest state that our search found in r²SCAN0, unlike the real metal; r²SCAN0 puts this form 99 meV per atom lower than hcp Ti), graphite (space group P6_3/mmc) and orthorhombic S₈ (space group Fddd)."]}}, {"method": "r²SCANh", "program": "our DFT code", "values": {"formation energy": -1.437}, "volume_above_measured_percent": -1.2, "vCPU_hours": 1.9, "longest_run": "Our DFT code, r²SCANh single point (8 atoms, 192 k-points, spin-polarised): 1.8 min on 16 vCPUs (AMD EPYC)", "notes_on_the_results": {"notes": ["Its formation energy is from ω-Ti (space group P6/mmm, ferrimagnetic in the lowest state that our search found in r²SCANh, unlike the real metal; r²SCANh puts this form 41 meV per atom lower than hcp Ti), graphite (space group P6_3/mmc) and orthorhombic S₈ (space group Fddd)."]}}]}, "without_a_value": [{"methods": ["AM05 in VASP"], "why": "It ran, and gave no value of this that we count. Its report says: Elemental C couldn't be calculated in AM05, so there is no formation energy."}]}